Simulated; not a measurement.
{"formula": "C10H11BrO", "space_group": "P2_1", "property": "spin–orbit splittings at the band edges", "method": {"name": "r²SCAN with spin–orbit coupling", "program": "dft", "known_error": "In our tests on 11 semiconductors with no atom heavier than tellurium, r²SCAN's split-off energies were typically 5% under the measured ones (in Carrier and Wei, arXiv:cond-mat/0403409), while its gaps are usually too narrow, and its spin splittings have had only one test against measurement (Sakano et al., arXiv:1205.3005)."}, "notes": ["The bands, and so the gap, were made self-consistent with spin–orbit coupling, with no atom moved.", "Coordinates of k are in the reciprocal axes of the conventional cell.", "The remaining notes are on the crystal's structure and ground state.", "In a crystal of molecules, the gap in r²SCAN+rVV10 was typically 35 to 45% narrower than by G₀W₀ in our tests."], "values": {"r²SCAN_gap_without_the_coupling_eV": 4.48, "r²SCAN_gap_with_the_coupling_eV": 4.48, "valence_top_at": "near k = (0, 0.44, 0.5)", "conduction_bottom_at": "near k = (0.17, 0, −0.33)", "valence_spin_splitting_meV": 1, "conduction_spin_splitting_meV": 1}, "structure": {"cell": {"a": 7.619, "b": 5.077, "c": 11.485, "beta": 102.4}, "sites": [["C", "2a", 0.0269, 0, 0.124], ["C", "2a", 0.0922, 0.3072, 0.2868], ["C", "2a", 0.0857, 0.8939, 0.7385], ["C", "2a", 0.1417, 0.1045, 0.6606], ["C", "2a", 0.1486, 0.1109, 0.2191], ["C", "2a", 0.1497, 0.588, 0.9023], ["C", "2a", 0.2087, 0.7852, 0.8349], ["C", "2a", 0.3426, 0.1008, 0.6659], ["C", "2a", 0.4031, 0.8689, 0.8655], ["C", "2a", 0.4468, 0.1038, 0.7937], ["H", "2a", 0.0681, 0.8453, 0.0707], ["H", "2a", -0.0078, 0.7587, 0.4892], ["H", "2a", 0.1154, 0.2991, 0.6958], ["H", "2a", 0.1861, 0.3921, 0.3618], ["H", "2a", 0.2441, 0.5018, 0.9772], ["H", "2a", 0.2867, 0.0436, 0.2424], ["H", "2a", 0.3799, 0.263, 0.6144], ["H", "2a", 0.4079, 0.2869, 0.8322], ["H", "2a", 0.4088, 0.6141, 0.2026], ["H", "2a", 0.441, 0.9137, 0.9609], ["H", "2a", 0.4871, 0.7017, 0.8513], ["O", "2a", 0.0393, 0.0819, 0.5429], ["Br", "2a", 0.407, 0.7871, 0.5803]], "relaxed_in": "r²SCAN+rVV10", "starting_structure": "a measured one from the Crystallography Open Database"}, "ground_state": {"method": "r²SCAN+rVV10", "program": "dft", "energy_above_hull_meV_per_atom": 142, "magnetic_order": "none"}, "notes_on_the_results": {"notes": ["Without the coupling, neither edge is a threefold level that lies clear of the other bands, so no split-off energy is given.", "Spins at the valence edge: the band's two branches lie within 1 meV of each other. The edge lies 0.077 Å⁻¹ from the zone-boundary point k = (0, 0.5, 0.5), where time reversal makes them meet, and 13 meV higher than the band there. That is more than the splitting, so the edge has been moved by something else, and no linear coefficient describes it.", "Spins at the conduction edge: the band's two branches lie 1.4 meV apart. The edge lies 0.185 Å⁻¹ from the zone-boundary point k = (0, 0, 0.5), where time reversal makes them meet, and 26 meV lower than the band there. That is more than the splitting, so the edge has been moved by something else, and no linear coefficient describes it."]}, "run_times": {"this_property": ["r²SCAN single point (46 atoms, 24 k-points): 19 s on 4 vCPUs (AMD EPYC).", "r²SCAN single point (46 atoms, 96 k-points): 16 s on 16 vCPUs (AMD EPYC).", "r²SCAN single point with band energies, 3 runs (46 atoms, 24 k-points): from 13 s (bands at 23 k-points) to 30 s (bands at 78 k-points) on 16 vCPUs (AMD EPYC), summing to 59 s.", "r²SCAN+SOC single point with band energies (46 atoms, 24 k-points, with a search for the band edges over many further k-points): 2.0 min on 16 vCPUs (AMD EPYC).", "Together these used 53 vCPU-minutes."]}}